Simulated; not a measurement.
{"formula": "LiNbI6", "space_group": "C2/m", "property": "band gap", "method": {"name": "HSE06, without phonons or spin–orbit coupling, but for the values that name the coupling", "program": "dft", "known_error": "We have no test on such crystals, and in our tests on other compounds of early transition metals HSE06 was usually wider than the measured gap, mostly an edge of absorption, by 0.4 to 1.0 eV."}, "notes": ["The change that spin–orbit coupling makes to the gap is from HSE06 made self-consistent with it.", "Coordinates of k are in the reciprocal axes of the conventional cell."], "structure": {"cell": {"a": 7.113, "b": 12.227, "c": 7.076, "beta": 111.4}, "sites": [["Li", "2a", 0, 0, 0], ["Nb", "2d", 0, 0.5, 0.5], ["I", "4i", 0.2654, 0, 0.7326], ["I", "8j", 0.2415, 0.3376, 0.7443]], "relaxed_in": "r²SCAN+rVV10", "starting_structure": "a calculated one from the Alexandria database"}, "values": {"band_gap_eV": 1.02, "gap_type": "indirect", "valence_top_at": "Γ", "conduction_bottom_at": "zone-boundary point k = (0.5, 0.5, −0.5)", "least_direct_gap_eV": 1.07, "least_direct_gap_at": "zone-boundary point k = (0, 1, 0)", "band_gap_with_spin_orbit_eV": 0.69, "least_direct_gap_with_spin_orbit_eV": 0.76}, "ground_state": {"method": "r²SCAN+rVV10", "program": "dft", "energy_above_hull_meV_per_atom": 45, "band_gap_eV": 0.6, "band_gap_with_spin_orbit_eV": 0.32, "magnetic_order": "none"}, "run_times": {"this_property": ["HSE06 single point with band energies, 2 runs (8 atoms): 9 s (20 k-points, bands at 1 k-point) and 31 s (63 k-points, bands at 8 k-points) on 16 vCPUs (Intel Xeon).", "HSE06 single point (8 atoms, 63 k-points): 18 s on 16 vCPUs (Intel Xeon).", "HSE06+SOC single point with band energies (8 atoms, 20 k-points, bands at 1 k-point): 96 s on 16 vCPUs (Intel Xeon).", "Together these used 41 vCPU-minutes."]}}